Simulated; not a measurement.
{"formula": "PbMgNpO6", "space_group": "P-31c", "property": "electric field gradients and quadrupole couplings", "method": {"name": "r²SCAN", "program": "dft", "known_error": "In our tests on 74 crystals, none a known magnet or with a U, 83 quadrupole couplings lay typically 10% from the measured ones, but small ones can be far off, and in four salts with nearly degenerate d orbitals Fe's Mössbauer splittings were mostly 1.6 to 3 times too large."}, "notes": ["The gradients are for atoms at rest. Vzz is the tensor's principal value of largest size. A coupling is the size of eQVzz/h, for the isotope's tabulated quadrupole moment Q (Stone, IAEA, INDC(NDS)-0833, 2021).", "Spin–orbit coupling is left out, which can move the gradients at and beside Pb and Np. In our tests it moved some heavy elements' by next to nothing, and Bi's in Bi₂Se₃ by over half.", "We haven't compared a gradient at Pb with measurement, so the known error doesn't cover it.", "The gradients are those of the magnetic state, whose order, uneven filling of the orbitals or slight distortion can give a site a gradient or an asymmetry that the structure's symmetry forbids. Where it makes a site's atoms differ, the largest is given. An NQR line leaves out the hyperfine field of that order, which would split it.", "The remaining notes are on the crystal's structure and ground state.", "A partly filled 5f shell has several states in r²SCAN, and a calculation can end in one that is up to 0.1 eV per atom above the lowest, with another gap and another ranking of the magnetic orders.", "The ground state's moments on neptunium are the spins alone, without the orbital moments that spin–orbit coupling brings. The real moments on neptunium, and their order, may be quite different, or they may vanish.", "r²SCAN puts the filled 5f levels of neptunium too high and the empty ones too low, so the real gap may be much wider than r²SCAN's, as it was by 1.5 to 2 eV in our tests of three dioxides.", "r²SCAN can choose the wrong magnetic order, or give one to a crystal that really has none."], "caution": "The crystal's structure or ground state is in some doubt; see the notes after the results.", "structure": {"cell": {"a": 5.343, "c": 9.314}, "sites": [["Pb", "2b", 0, 0, 0], ["Mg", "2c", "1/3", "2/3", 0.25], ["Np", "2d", "2/3", "1/3", 0.25], ["O", "12i", 0.0043, 0.3435, 0.6324]], "relaxed_in": "r²SCAN", "starting_structure": "a calculated one from the Alexandria database"}, "values": {"sites": {"Pb": {"Vzz_1e21_V_per_m2": 1.06, "asymmetry": 0.0}, "Mg": {"Vzz_1e21_V_per_m2": 0.32, "asymmetry": 0.0, "Vzz_axis": "along c", "isotope": "25Mg", "quadrupole_coupling_size_MHz": 1.54, "highest_NQR_line_MHz": 0.462}, "Np": {"Vzz_1e21_V_per_m2": null}, "O": {"Vzz_1e21_V_per_m2": 7.95, "asymmetry": 0.51, "isotope": "17O", "quadrupole_coupling_size_MHz": 4.92, "highest_NQR_line_MHz": 1.41}}}, "ground_state": {"method": "r²SCAN", "program": "dft", "energy_above_hull_meV_per_atom": 66, "magnetic_order": "antiferromagnetic", "kind_of_order_is_decided_in_this_method": false}, "notes_on_the_results": {"notes": ["In 10²¹ V/m², Vzz comes out as +10.1 (asymmetry 0.00) at Np. That isn't given as a value, since the f shell may be partly filled, and this calculation can't be relied on for which of its orbitals are filled.", "The remaining notes are on the crystal's structure and ground state.", "The magnetic order is undecided, since the lowest states are too close to rank with confidence."]}, "run_times": {"this_property": ["r²SCAN single point with electric field gradients (18 atoms, 196 k-points, spin-polarised): 34 s on 16 vCPUs (Intel Xeon)."]}}